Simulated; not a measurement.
{"formula": "RbBiCl4", "space_group": "C2/c", "property": "electric field gradients and quadrupole couplings", "method": {"name": "r²SCAN+rVV10", "program": "dft", "known_error": "In our tests on 74 crystals, 83 quadrupole couplings of various elements lay typically 10% from the measured ones, and within 25% four times in five, though small ones can be far off."}, "notes": ["The gradients are for atoms at rest. Vzz is the tensor's principal value of largest size. A coupling is the size of eQVzz/h, for the isotope's tabulated quadrupole moment Q (Stone, IAEA, INDC(NDS)-0833, 2021, and for Bi arXiv:2503.19488). A site's number counts its element's sites in the structure's order. The gradients are calculated with harder PAW data than usual, which can change the gradients at elements other than Bi by about a tenth.", "Spin–orbit coupling is left out, which can move the gradients at and beside Bi. In our tests it moved some heavy elements' by next to nothing, and Bi's in Bi₂Se₃ by over half.", "The remaining notes are on the crystal's structure and ground state.", "Without spin–orbit coupling, the gap in r²SCAN+rVV10 of a compound of Pb, Bi or Po can be far wider than the real one, as it is in PbTe and Bi₂Te₃.", "With spin–orbit coupling a gap in r²SCAN+rVV10 is usually too narrow, so it needn't be nearer the real one than the gap without."], "caution": "The crystal's structure or ground state is in some doubt; see the notes after the results.", "values": {"sites": {"Rb": {"Vzz_1e21_V_per_m2": -2.68, "asymmetry": 0.77, "isotope": "87Rb", "quadrupole_coupling_size_MHz": 8.67, "highest_NQR_line_MHz": 4.74}, "Bi": {"Vzz_1e21_V_per_m2": 8.12, "asymmetry": 0.26, "Vzz_axis": "at 63° to its shortest bond (to Cl)", "isotope": "209Bi", "quadrupole_coupling_size_MHz": 82.9, "highest_NQR_line_MHz": 13.7}, "Cl1": {"Vzz_1e21_V_per_m2": -8.82, "asymmetry": 0.36, "isotope": "35Cl", "quadrupole_coupling_size_MHz": 17.4, "highest_NQR_line_MHz": 8.9}, "Cl2": {"Vzz_1e21_V_per_m2": 11.6, "asymmetry": 0.19, "isotope": "35Cl", "quadrupole_coupling_size_MHz": 22.9, "highest_NQR_line_MHz": 11.5}}}, "structure": {"cell": {"a": 7.214, "b": 18.798, "c": 6.163, "beta": 101.88}, "sites": [["Rb", "4e", 0, 0.1829, 0.25], ["Bi", "4e", 0, 0.4278, 0.25], ["Cl", "8f", 0.2185, 0.4525, 0.6582], ["Cl", "8f", 0.2389, 0.3294, 0.1853]], "relaxed_in": "r²SCAN+rVV10", "starting_structure": "a calculated one from the Open Quantum Materials Database"}, "ground_state": {"method": "r²SCAN+rVV10", "program": "dft", "energy_above_hull_meV_per_atom": 51, "magnetic_order": "none"}, "notes_on_the_results": {"notes": ["By Löwdin's projections, Bi's p orbital along the axis of Vzz holds 0.59 electrons, and the two across it 0.61 each on average. These counts move charge from anions to cations, so they compare only between sites with like neighbours, and to about 0.03 electron. In our tests an imbalance of under 0.2 electron followed the gradient poorly.", "The remaining notes are on the crystal's structure and ground state.", "The crystal's relaxation moved far from the starting structure."]}, "run_times": {"this_property": ["r²SCAN+rVV10 single point with electric field gradients (12 atoms, 90 k-points, 800 eV cutoff): 35 s on 16 vCPUs (Intel Xeon).", "r²SCAN+rVV10 single point (12 atoms, 90 k-points): 11 s on 16 vCPUs (AMD EPYC).", "Together these used 12 vCPU-minutes."]}}